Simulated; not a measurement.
{"formula": "K2Tl3InCl6", "space_group": "C2/m", "property": "refractive index and optical absorption", "method": {"name": "r²SCAN+rVV10 by independent particles, moved to HSE06's gap, without excitons, local fields, phonons or spin–orbit coupling", "program": "dft", "known_error": "In our tests on 54 crystals with direct gaps over 1.2 eV, it missed the refractive index measured below the gap by 3% on average, while Abbe numbers were about a quarter too high, and absorption near the edge was often only half the measured."}, "notes": ["If p, d or f levels of Tl form a band edge, spin–orbit coupling mixes them, which can shrink the spread between polarisations.", "The onsets share the error of HSE06's gap. In our tests on 150 semiconductors to which it gave 1 to 4 eV, HSE06 missed the measured gap by 0.3 eV on average, and was up to about 1 eV too narrow in ionic ones.", "In our tests on five halides of Tl or Pb, HSE06's gap with the coupling was 0.4 to 1.0 eV narrower than the measured one.", "Coordinates of k are in the reciprocal axes of the conventional cell.", "The remaining notes are on the crystal's structure and ground state.", "Without spin–orbit coupling, the gap in r²SCAN+rVV10 of a halide of Tl or Pb is typically about 10% too narrow.", "With spin–orbit coupling a gap in r²SCAN+rVV10 is usually too narrow, so it needn't be nearer the real one than the gap without."], "caution": "Some of these results are doubtful; see the notes after them.", "values": {"refractive_index_at_long_wavelengths": 1.95, "electronic_permittivity": 3.81, "refractive_index_at_589_nm": 2.04, "refractive_index_at_589_nm_by_polarisation": {"at 27° from a": 2.03, "along b": 2.04, "at 13° from c": 2.04}, "birefringence_at_long_wavelengths": 0.008, "birefringence_at_589_nm": 0.014, "abbe_number": 13, "onset_of_direct_absorption_at_1_per_μm_eV": 3.07, "onset_above_band_gap_eV": 0.01, "onset_of_direct_absorption_at_10_per_μm_eV": 3.91, "direct_absorption_at_589_nm_per_μm": 0, "efficiency_of_an_ideal_solar_cell_0.5_μm_thick_by_direct_absorption_percent": 3.8}, "structure": {"cell": {"a": 19.467, "b": 4.437, "c": 8.98, "beta": 103.28}, "sites": [["K", "4i", 0.3324, 0, 0.1647], ["Tl", "2a", 0, 0, 0], ["Tl", "4i", 0.3346, 0, 0.6662], ["In", "2c", 0, 0, 0.5], ["Cl", "4i", 0.1681, 0, 0.5936], ["Cl", "4i", 0.1688, 0, 0.0795], ["Cl", "4i", 0.495, 0, 0.2494]], "relaxed_in": "r²SCAN+rVV10", "starting_structure": "a calculated one from the Alexandria database"}, "ground_state": {"method": "r²SCAN+rVV10", "program": "dft", "energy_above_hull_meV_per_atom": 46, "magnetic_order": "none"}, "notes_on_the_results": {"notes": ["Every transition is moved up by 0.52 eV, which makes the least direct gap 3.06 eV, as in HSE06. That is also its band gap.", "The transition across r²SCAN+rVV10's least direct gap, at the zone-boundary point k = (0.5, 0.5, 0), is allowed: its Kane energy 2|p|²/m is 1.85 eV, as a mean over polarisations.", "Some polarisation reaches 1 per μm at 3.06 eV, and at 3.15 eV all of them do, a spread of 0.09 eV. The first polarisation lies along b and the last perpendicular to the bc plane, 90° apart.", "Up to 10 eV, the mean ε₂, smoothed by 0.1 eV, has peaks of 2.4 at 4.2 eV, 5.9 at 6.2 eV and 4.2 at 8.4 eV.", "Sunlight (AM1.5G) offers 1.6 mA/cm² above the band gap of 3.06 eV, of which a film 500 nm thick on a mirror, with no reflection at its front, absorbs 1.5. With only the radiative loss of a perfect absorber with that gap, a film's efficiency would be 3.8%.", "Spin–orbit coupling, which is left out, narrows the least direct gap by 0.13 eV, and may move the onsets by as much."]}, "run_times": {"this_property": ["HSE06 single point with band energies (12 atoms, 30 k-points, bands at 3 k-points): 15 s on 16 vCPUs (AMD EPYC).", "r²SCAN+rVV10 single point with independent-particle optics (12 atoms, 60 k-points, 30-point k-mesh for the optics, 122 bands, k·p interpolation between the k-points): 31 s on 4 vCPUs (AMD EPYC).", "r²SCAN+rVV10 single point with independent-particle optics (12 atoms, 60 k-points, 1 k-point for the optics, 28 empty bands): 23 s on 4 vCPUs (AMD EPYC).", "Together these used 7.6 vCPU-minutes."]}}